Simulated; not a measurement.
{"formula": "InSn3I8", "space_group": "R-3m", "property": "Bader charges", "method": {"name": "r²SCAN+rVV10, with Bader's analysis of the density", "program": "our DFT code", "known_error": "In our tests on over 100 crystals, our DFT code's and VASP's mean charges of an element differed by 0.01 e in the median, and by about 0.3 e at most, in perchlorates, where our DFT code's match a calculation with all the electrons."}, "notes": ["A Bader charge is not an oxidation state: in a salt it's usually smaller, and in an alloy it also counts how the atoms share the space.", "Our own script averages the atoms' charges, and gives any maximum of the density on a bond between two like atoms of a non-metal or metalloid to those atoms.", "Electrons between the atoms, as in an electride, count as an atom's unless the density has a maximum there.", "The values leave out spin–orbit coupling.", "The remaining notes are on the crystal's structure and ground state.", "Without a U, r²SCAN+rVV10 can turn an insulating oxide or halide with moments into a metal.", "r²SCAN+rVV10 can give a metal moments that are too large, or that the real one lacks, and can choose the wrong order."], "values": {"mean_charges_e": {"In": 0.89, "Sn": 0.96, "I": -0.47}, "mean_basin_volumes_Å3": {"In": 23.0, "Sn": 25.0, "I": 47.7}}, "structure": {"cell": {"a": 8.89, "c": 21.111}, "sites": [["In", "3a", 0, 0, 0], ["Sn", "9e", 0.5, 0, 0], ["I", "6c", 0, 0, 0.2449], ["I", "18h", 0.1644, 0.8356, 0.088]], "relaxed_in": "r²SCAN+rVV10", "starting_structure": "a calculated one from the Alexandria database"}, "ground_state": {"method": "r²SCAN+rVV10", "program": "our DFT code", "energy_above_hull_meV_per_atom": 34, "magnetic_order": "antiferromagnetic"}, "notes_on_the_results": {"notes": ["The remaining notes are on the crystal's structure and ground state.", "The crystal's relaxation began in space group C2/m with 12 atoms in the primitive cell, and ended within 0.03 Å of the higher symmetry of space group R-3m.", "The ground state's Fermi level lies about 0.3 eV below a gap of about 1.2 eV, with 2 holes between them for every 24 atoms."]}, "run_times": {"this_property": ["Our DFT code, r²SCAN+rVV10 single point with Bader charges (24 atoms, 108 k-points, spin-polarised): 7.1 min on 16 vCPUs (Intel Xeon)."]}}